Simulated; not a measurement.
{"formula": "Na2NiPdF8", "space_group": "Cmmm", "property": "band gap", "method": {"name": "HSE06, without phonons or spin–orbit coupling", "program": "dft", "known_error": "In our tests on 44 magnetic insulators of 3d metals, HSE06 missed the measured gap, mostly an edge of absorption, by 0.7 eV on average, and was usually too wide."}, "notes": ["The least direct gap is taken within one spin.", "HSE06's band edges were sought on its k-mesh, at points where the ground state's bands lie at or near their edges, and where its own levels pointed to a narrower gap. So a place that symmetry doesn't fix is usually taken from those bands, and is only rough.", "Coordinates of k are in the reciprocal axes of the conventional cell.", "The remaining notes are on the crystal's structure and ground state.", "r²SCAN+U can choose the wrong magnetic order, or give one to a crystal that really has none."], "caution": "The crystal's structure or ground state is in some doubt; see the notes after the results.", "values": {"band_gap_eV": 2.48, "gap_type": "between opposite spins", "valence_top_at": "zone-boundary point k = (0, 1, 0)", "conduction_bottom_at": "near k = (0, 0.33, 0.5)", "least_direct_gap_eV": 2.54, "least_direct_gap_at": "near k = (0, 0.5, 0.5)", "sizes_of_the_largest_moments_within_atomic_spheres_μB": {"Ni": 1.72}}, "structure": {"cell": {"a": 6.84, "b": 7.207, "c": 6.385}, "sites": [["Na", "4k", 0, 0, 0.2403], ["Ni", "2b", 0.5, 0, 0], ["Pd", "2c", 0.5, 0, 0.5], ["F", "4g", 0.2246, 0, 0], ["F", "4h", 0.221, 0, 0.5], ["F", "8n", 0, 0.3246, 0.2719]], "relaxed_in": "r²SCAN+U (U = 2.4 eV on Ni)", "starting_structure": "a calculated one from the Alexandria database"}, "ground_state": {"method": "r²SCAN+U", "program": "dft", "energy_above_hull_meV_per_atom": 76, "band_gap_eV": 1.35, "magnetic_order": "ferromagnetic", "kind_of_order_is_decided_in_this_method": false}, "notes_on_the_results": {"notes": ["The valence top is in the minority spin, and the conduction bottom in the other.", "The remaining notes are on the crystal's structure and ground state.", "The magnetic order is undecided, since the lowest states are too close to rank with confidence."]}, "run_times": {"this_property": ["HSE06 single point with band energies (12 atoms, 54 k-points, bands at 6 k-points, spin-polarised): 25 s on 16 vCPUs (Intel Xeon)."]}}